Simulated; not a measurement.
{"formula": "Ba2Mg2MnF10", "space_group": "C2/m", "property": "magnetic ground state among collinear orders", "method": {"name": "r²SCAN+U (U = 1.7 eV on Mn)", "program": "dft", "known_error": "On oxides and halides with a U in our tests, it told rightly whether a magnet has a net moment or is an antiferromagnet in 158 of 184, missed measured ordered moments by 0.3 μB on average, and gave an order to 10 of 11 that really have none. Its competing phases and elements may have used any of our builds. Put on one zero, their energies agreed within 0.13 meV per atom in nine of ten, but about one magnetic run in fifty ended in another state."}, "notes": ["The moments are spins alone, and a site's is that within a sphere whose radius is about 0.4 of its atom's shortest bond.", "A label such as F2 counts that element's sites, in the structure's order.", "In our tests on five chlorides and bromides, the gap in r²SCAN with a U was up to 1.5 eV too narrow. We have tested no fluoride, whose gap may be several eV too narrow."], "caution": "Some of these results are doubtful; see the notes after them.", "structure": {"cell": {"a": 18.447, "b": 5.895, "c": 8.14, "beta": 111.19}, "sites": [["Ba", "4i", 0.1176, 0, 0.7242], ["Ba", "4i", 0.2141, 0, 0.3006], ["Mg", "4g", 0, 0.2442, 0], ["Mg", "4i", 0.3235, 0, 0.9909], ["Mn", "4i", 0.4245, 0, 0.556], ["F", "4e", 0.25, 0.25, 0], ["F", "4h", 0, 0.2617, 0.5], ["F", "4i", 0.0208, 0, 0.1757], ["F", "4i", 0.2692, 0, 0.7398], ["F", "4i", 0.363, 0, 0.2513], ["F", "4i", 0.4772, 0, 0.8289], ["F", "8j", 0.1091, 0.245, 0.0154], ["F", "8j", 0.1574, 0.2512, 0.4871]], "relaxed_in": "r²SCAN+U (U = 1.7 eV on Mn)", "starting_structure": "a calculated one from the Materials Project"}, "values": {"magnetic_order": "ferromagnetic", "kind_of_order_is_decided_in_this_method": false, "net_moment_μB_per_formula_unit": 5.0, "magnetisation_T": 0.28, "site_moments_μB": {"Mn": 4.18, "F2": 0.05, "F8": 0.04}, "list_of_orders": [{"order": "spins opposed in none of the Mn–Mn pairs at 3.23 Å, all at 5.90 Å, all at 6.74 Å and half at 6.84 Å", "energy_meV_per_magnetic_atom": -0.1}, {"order": "spins opposed in none of the Mn–Mn pairs at 3.23 Å, none at 5.90 Å, all at 6.74 Å and all at 6.84 Å", "energy_meV_per_magnetic_atom": -0.1}, {"order": "spins opposed in none of the Mn–Mn pairs at 3.23 Å, none at 5.90 Å, all at 6.74 Å and none at 6.84 Å", "energy_meV_per_magnetic_atom": -0.1}, {"order": "spins opposed in none of the Mn–Mn pairs at 3.23 Å, all at 5.90 Å, none at 6.74 Å and half at 6.84 Å", "energy_meV_per_magnetic_atom": -0.1}, {"order": "parallel spins", "energy_meV_per_magnetic_atom": 0}, {"order": "spins opposed in all of the Mn–Mn pairs at 3.23 Å, all at 5.90 Å, all at 6.74 Å and half at 6.84 Å", "energy_meV_per_magnetic_atom": 0.9}]}, "ground_state": {"method": "r²SCAN+U", "program": "dft", "energy_above_hull_meV_per_atom": 0}, "notes_on_the_results": {"notes": ["By their coarse meshes of k-points, the list's energies can be several meV off.", "The magnetic order is undecided, since the lowest states are too close to rank with confidence. One of them has opposed spins and no net moment, and the values are for another.", "No state is clearly lower than this one, of those found from 12 collinear starts. The list's distances and energies, per Mn, are from rougher runs with fewer k-points, on the structure relaxed from parallel spins. With the full k-points, and relaxed only where that promised a gain, the best other state lies 0.1 meV per Mn lower. That is so slight that parallel spins are shown by convention. The gap depends on the order: in r²SCAN+U and on the same k-points, another state, with opposed spins and no net moment, has a gap that is 0.21 eV wider. In the rougher runs, an opposed order at +0.9 meV per Mn has a gap in r²SCAN+U that is 0.36 eV wider than parallel spins'. The list leaves out further states, from 0.0 up."]}}